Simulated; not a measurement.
{"formula": "Cd2V2O7", "space_group": "C2/m", "property": "electric field gradients and quadrupole couplings", "method": {"name": "r²SCAN", "program": "dft", "known_error": "In our tests on 74 crystals, 83 quadrupole couplings of various elements lay typically 10% from the measured ones, and within 25% four times in five, though small ones can be far off."}, "notes": ["The gradients are for atoms at rest. Vzz is the tensor's principal value of largest size. A coupling is the size of eQVzz/h, for the isotope's tabulated quadrupole moment Q (Stone, IAEA, INDC(NDS)-0833, 2021). A site's number counts its element's sites in the structure's order.", "The remaining notes are on the crystal's structure and ground state.", "In our tests on thirteen oxides of pentavalent V, the gap in r²SCAN was from 13% narrower than the measured one to 30% wider, and more often wider."], "caution": "Some of these results are doubtful; see the notes after them.", "values": {"sites": {"Cd": {"Vzz_1e21_V_per_m2": 5.87, "asymmetry": 0.45}, "V": {"Vzz_1e21_V_per_m2": 5.24, "asymmetry": 0.35, "Vzz_axis": "towards a neighbouring O", "isotope": "51V", "quadrupole_coupling_size_MHz": 6.59, "highest_NQR_line_MHz": 1.39}, "O1": {"Vzz_1e21_V_per_m2": 4.72, "asymmetry": 0.13, "isotope": "17O", "quadrupole_coupling_size_MHz": 2.92, "highest_NQR_line_MHz": 0.874}, "O2": {"Vzz_1e21_V_per_m2": -2.59, "asymmetry": 0.91, "isotope": "17O", "quadrupole_coupling_size_MHz": 1.6, "highest_NQR_line_MHz": 0.43}, "O3": {"Vzz_1e21_V_per_m2": -4.25, "asymmetry": 0.5, "isotope": "17O", "quadrupole_coupling_size_MHz": 2.63, "highest_NQR_line_MHz": 0.755}}}, "structure": {"cell": {"a": 7.049, "b": 9.028, "c": 4.991, "beta": 103.09}, "sites": [["Cd", "4g", 0, 0.3059, 0], ["V", "4i", 0.2267, 0, 0.4083], ["O", "2c", 0, 0, 0.5], ["O", "4i", 0.3949, 0, 0.7113], ["O", "8j", 0.2376, 0.1552, 0.2203]], "relaxed_in": "r²SCAN", "starting_structure": "a calculated one from the Materials Project"}, "ground_state": {"method": "r²SCAN", "program": "dft", "energy_above_hull_meV_per_atom": 0, "magnetic_order": "none"}, "notes_on_the_results": {"notes": ["By Löwdin's projections, V's d orbitals hold 3.25 electrons, and dxy + dx²−y² − (dxz + dyz)/2 − dz² is +0.17, with z along the axis of Vzz. These counts move charge from anions to cations, so they compare only between sites with like neighbours, and to about 0.03 electron. A positive imbalance makes Vzz more positive, but uneven p orbitals, which aren't counted, often outweigh it.", "Where the asymmetry is near 1, Vzz's sign and axis say little."]}, "run_times": {"this_property": ["r²SCAN single point with electric field gradients (11 atoms, 288 k-points): 17 s on 4 vCPUs (AMD EPYC).", "r²SCAN single point (11 atoms, 288 k-points): 17 s on 4 vCPUs (AMD EPYC).", "Together these used 2.3 vCPU-minutes."]}}